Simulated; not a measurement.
{"formula": "YRuZn2", "space_group": "Pnma", "property": "relaxed structure and formation energy", "method": {"name": "r²SCAN", "program": "dft", "known_error": "On alloys and other crystals with few anions or none in our tests, it missed measured formation enthalpies by 0.05 eV per atom and volumes by 1.5% on average. Its competing phases and elements may have used any of our builds. Put on one zero, their energies agreed within 0.13 meV per atom in nine of ten, but about one magnetic run in fifty ended in another state."}, "notes": ["A learned potential took the relaxation's first steps, and DFT finished it. No distortion of lower symmetry was looked for, except any that an order of spins or orbitals brings, so the crystal may be unstable against one.", "The hull is built from a list of measured and predicted phases of these elements, in the same method. Most of those were relaxed by a learned potential and then loosely by DFT, which in a few left the potential's cell as it was.", "In our tests the cohesive energies of 22 transition metals missed by 0.4 eV per atom on average, and a compound carries its elements' errors in proportion.", "The states at the Fermi level are averaged over about 0.1 eV.", "The formation energy is relative to hcp Y (ferromagnetic in r²SCAN, unlike the real metal; the moments lower that metal by about 40 meV per Y atom), hcp Ru and hcp Zn.", "Our list of phases has no other structure of this formula, so none was compared."], "values": {"formation_energy_eV_per_atom": -0.344, "energy_above_hull_meV_per_atom": 30, "cohesive_energy_eV_per_atom": 3.68, "band_gap_eV": 0.0, "states_at_fermi_level_per_eV_per_atom": 0.52, "unenhanced_sommerfeld_coefficient_mJ_per_K2_per_mol_of_atoms": 1.23, "density_g_per_cm3": 7.38, "volume_Å3_per_atom": 18.04, "magnetic_order": "none", "dimensions_of_bonding": 3, "is_polar": false, "nearest_neighbours_Å": {"Ru–Zn": 2.52, "Y–Ru": 2.76}, "neighbours": {"Y": "3 Ru (1 at 2.76, 1 at 2.81 and 1 at 3.25 Å) and 10 Zn at 3.08 to 3.33 Å", "Ru": "6 Zn (2 at 2.52, 2 at 2.57 and 2 at 2.58 Å) and 3 Y (1 at 2.76, 1 at 2.81 and 1 at 3.25 Å)", "Zn": "3 Ru (1 at 2.52, 1 at 2.57 and 1 at 2.58 Å), 4 Zn (1 at 2.71, 1 at 2.78 and 2 at 3.12 Å) and 5 Y at 3.08 to 3.33 Å"}, "shortest_distances_of_other_pairs_Å": {"Y–Y": 3.81, "Ru–Ru": 3.85}, "lowest_mixture_of_other_formulas": [{"formula": "Y2RuZn4", "space_group": "P4/nmm", "share_of_atoms": 0.875, "formation_energy_eV_per_atom": -0.427, "structure_is_by_analogy": true}, {"formula": "Ru", "share_of_atoms": 0.125}], "energy_above_that_mixture_meV_per_atom": 30}, "structure": {"cell": {"a": 7.416, "b": 7.156, "c": 5.437}, "sites": [["Y", "4c", 0.0457, 0.25, 0.1037], ["Ru", "4c", 0.3738, 0.25, 0.846], ["Zn", "8d", 0.1624, 0.0561, 0.5876]], "relaxed_in": "r²SCAN", "before_relaxation": {"source": "a calculated one from the Alexandria database", "space_group": "Pnma", "cell": {"a": 7.504, "b": 7.291, "c": 5.417}, "sites": [["Y", "4c", 0.0442, 0.25, 0.1074], ["Ru", "4c", 0.3774, 0.25, 0.8556], ["Zn", "8d", 0.1672, 0.0554, 0.5928]]}}, "notes_on_the_results": {"notes": ["No lower state came from starting with parallel or opposed spins."]}, "run_times": {"relaxation_and_ground_state": ["The learned potential PET-MAD, first guess at the structure, which DFT may not use (16 atoms): 12 s on 4 vCPUs (AMD EPYC).", "r²SCAN single point, 3 runs (16 atoms): from 13 s (120 k-points, light settings) to 19 s (45 k-points, spin-polarised) on 4 vCPUs (AMD EPYC), summing to 49 s.", "r²SCAN single point, 9 runs: from 10 s (16 atoms, 120 k-points, spin-polarised, light settings) to 31 s (32 atoms, 64 k-points, spin-polarised, light settings) on 16 vCPUs (AMD EPYC), summing to 2.5 min.", "r²SCAN relaxation (16 atoms, 128 k-points, 7 steps): 8 s on 16 vCPUs (AMD EPYC).", "r²SCAN single point with band energies (16 atoms, 160 k-points, bands at 170 k-points): 14 s on 16 vCPUs (AMD EPYC).", "Together these used 50 vCPU-minutes."]}}